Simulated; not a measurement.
{"series": "recombinative desorption, as the reaction changes (crystal: 4H-SiC; face: (000-1) with bilayer steps; cover of the other sites: H; site: an atom of a step's edge and a top atom bonded to it)", "what_changes": "the reaction", "about": "These values are gathered from the members' own records, and the series may have further members that aren't given here. A pair of members is compared in the methods that have both. The methods disagree on it if two put it in opposite orders, each by more than any stated margin, and it's otherwise too close to tell if one is within that margin. Signs are counted likewise. A percentage is null where the mean size is within the margin. Agreement between methods doesn't show that they're right.", "quantities": [{"quantity": "the barrier from the lowest earlier minimum on the surface to the saddle, in eV", "methods_and_checks": ["Plane-wave PAW DFT on slabs in the DFT code, with no zero-point terms. A learned potential proposed the structures, r²SCAN+rVV10 converged them, and any other method is a single point on those. This sort of step missed our check against measurements. Against 6 measured barriers to the desorption of H₂ from Si, Ge and diamond, and of HCl and HBr from Ge, with zero-point terms added and the lowest of our mechanisms for each, r²SCAN+rVV10 was off by 0.33 eV on average (15% of their mean size), and too high in 4. On the same structures the error was 0.34 eV (15%) in HSE06-D3(BJ), 0.43 eV (19%) in rev-vdW-DF2, 0.49 eV (21%) in RPBE. Of 8 differences over 0.3 eV between those cases, r²SCAN+rVV10 had the right sign in 8, and was off by 0.63 eV (39%) on average. Most of the references rest on desorption peaks with an assumed prefactor, and are uncertain by about 15%. The largest misses, on diamond, are each for one mechanism. RPBE has no dispersion term, so can put a state that dispersion binds, as it does a large adsorbed molecule, far too high. The methods' agreement is therefore also counted without it."], "members": [{"member": "Br* + H* → HBr(g), at an atom of a step's edge and a top atom bonded to it (Si–Br and C–H)", "note": "Its own record lists a doubt. Its saddle is very loose, or another motion's.", "r²SCAN+rVV10": 3.65, "HSE06-D3(BJ)": 3.71, "rev-vdW-DF2": 3.45, "RPBE": 3.29, "ωB97M-V": 3.7}, {"member": "CH₃* + H* → CH₄(g), at an atom of a step's edge and a top atom bonded to it (Si–CH₃ and C–H)", "r²SCAN+rVV10": 3.38, "HSE06-D3(BJ)": 3.42, "rev-vdW-DF2": 3.28, "RPBE": 3.25, "ωB97M-V": 3.61}, {"member": "Cl* + H* → HCl(g), at an atom of a step's edge and a top atom bonded to it (Si–Cl and C–H)", "note": "Its own record lists a doubt. Its saddle is very loose, or another motion's.", "r²SCAN+rVV10": 3.7, "HSE06-D3(BJ)": 3.74, "rev-vdW-DF2": 3.51, "RPBE": 3.34, "ωB97M-V": 3.75}, {"member": "F* + H* → HF(g), at an atom of a step's edge and a top atom bonded to it (Si–F and C–H)", "note": "Its own record lists a doubt. Its saddle is very loose, or another motion's.", "r²SCAN+rVV10": 4.13, "HSE06-D3(BJ)": 4.02, "rev-vdW-DF2": 3.85, "RPBE": 3.59, "ωB97M-V": 4.21}, {"member": "H* + H* → H₂(g), at an atom of a step's edge and a top atom bonded to it (Si–H and C–H)", "r²SCAN+rVV10": 3.41, "HSE06-D3(BJ)": 3.45, "rev-vdW-DF2": 3.31, "RPBE": 3.29, "ωB97M-V": 3.64}], "agreement": {"margin": 0.03, "all methods but RPBE": {"on_each_member's_sign": {"agree": 5, "disagree": 0}, "on_each_pair's_order": {"agree": 8, "disagree": 0, "too_close_to_tell": 2}}, "all methods": {"on_each_member's_sign": {"agree": 5, "disagree": 0}, "on_each_pair's_order": {"agree": 7, "disagree": 0, "too_close_to_tell": 3}}, "HSE06-D3(BJ) against r²SCAN+rVV10": {"on_each_member's_sign": {"agree": 5, "disagree": 0}, "on_each_pair's_order": {"agree": 8, "disagree": 0, "too_close_to_tell": 2}, "mean_difference": 0.014, "mean_absolute_difference_as_percent_of_the_mean_size": 1.6, "mean_absolute_difference_in_changes_between_members_as_percent_of_their_mean_size": 19.0}, "rev-vdW-DF2 against r²SCAN+rVV10": {"on_each_member's_sign": {"agree": 5, "disagree": 0}, "on_each_pair's_order": {"agree": 9, "disagree": 0, "too_close_to_tell": 1}, "mean_difference": -0.174, "mean_absolute_difference_as_percent_of_the_mean_size": 4.8, "mean_absolute_difference_in_changes_between_members_as_percent_of_their_mean_size": 25.7}, "ωB97M-V against r²SCAN+rVV10": {"on_each_member's_sign": {"agree": 5, "disagree": 0}, "on_each_pair's_order": {"agree": 9, "disagree": 0, "too_close_to_tell": 1}, "mean_difference": 0.128, "mean_absolute_difference_as_percent_of_the_mean_size": 3.5, "mean_absolute_difference_in_changes_between_members_as_percent_of_their_mean_size": 30.2}, "RPBE against r²SCAN+rVV10": {"on_each_member's_sign": {"agree": 5, "disagree": 0}, "on_each_pair's_order": {"agree": 8, "disagree": 0, "too_close_to_tell": 2}, "mean_difference": -0.302, "mean_absolute_difference_as_percent_of_the_mean_size": 8.3, "mean_absolute_difference_in_changes_between_members_as_percent_of_their_mean_size": 59.8}}}, {"quantity": "the largest rise on the whole way from the reactants to the products, any desorption included, in eV", "methods_and_checks": ["Plane-wave PAW DFT on slabs in the DFT code, with no zero-point terms. A learned potential proposed the structures, r²SCAN+rVV10 converged them, and any other method is a single point on those. This sort of step missed our check against measurements. Against 6 measured barriers to the desorption of H₂ from Si, Ge and diamond, and of HCl and HBr from Ge, with zero-point terms added and the lowest of our mechanisms for each, r²SCAN+rVV10 was off by 0.33 eV on average (15% of their mean size), and too high in 4. On the same structures the error was 0.34 eV (15%) in HSE06-D3(BJ), 0.43 eV (19%) in rev-vdW-DF2, 0.49 eV (21%) in RPBE. Of 8 differences over 0.3 eV between those cases, r²SCAN+rVV10 had the right sign in 8, and was off by 0.63 eV (39%) on average. Most of the references rest on desorption peaks with an assumed prefactor, and are uncertain by about 15%. The largest misses, on diamond, are each for one mechanism. RPBE has no dispersion term, so can put a state that dispersion binds, as it does a large adsorbed molecule, far too high. The methods' agreement is therefore also counted without it."], "members": [{"member": "Br* + H* → HBr(g), at an atom of a step's edge and a top atom bonded to it (Si–Br and C–H)", "note": "Its own record lists a doubt.", "r²SCAN+rVV10": 3.93, "HSE06-D3(BJ)": 4.07, "rev-vdW-DF2": 3.71, "RPBE": 3.3, "ωB97M-V": 4.03}, {"member": "CH₃* + H* → CH₄(g), at an atom of a step's edge and a top atom bonded to it (Si–CH₃ and C–H)", "r²SCAN+rVV10": 3.38, "HSE06-D3(BJ)": 3.42, "rev-vdW-DF2": 3.28, "RPBE": 3.25, "ωB97M-V": 3.61}, {"member": "Cl* + H* → HCl(g), at an atom of a step's edge and a top atom bonded to it (Si–Cl and C–H)", "note": "Its own record lists a doubt.", "r²SCAN+rVV10": 3.96, "HSE06-D3(BJ)": 4.04, "rev-vdW-DF2": 3.74, "RPBE": 3.34, "ωB97M-V": 4.06}, {"member": "F* + H* → HF(g), at an atom of a step's edge and a top atom bonded to it (Si–F and C–H)", "note": "Its own record lists a doubt.", "r²SCAN+rVV10": 4.45, "HSE06-D3(BJ)": 4.34, "rev-vdW-DF2": 4.16, "RPBE": 3.74, "ωB97M-V": 4.49}, {"member": "H* + H* → H₂(g), at an atom of a step's edge and a top atom bonded to it (Si–H and C–H)", "r²SCAN+rVV10": 3.41, "HSE06-D3(BJ)": 3.45, "rev-vdW-DF2": 3.31, "RPBE": 3.29, "ωB97M-V": 3.64}], "agreement": {"margin": 0.03, "all methods but RPBE": {"on_each_member's_sign": {"agree": 5, "disagree": 0}, "on_each_pair's_order": {"agree": 8, "disagree": 0, "too_close_to_tell": 2}}, "all methods": {"on_each_member's_sign": {"agree": 5, "disagree": 0}, "on_each_pair's_order": {"agree": 7, "disagree": 0, "too_close_to_tell": 3}}, "HSE06-D3(BJ) against r²SCAN+rVV10": {"on_each_member's_sign": {"agree": 5, "disagree": 0}, "on_each_pair's_order": {"agree": 8, "disagree": 0, "too_close_to_tell": 2}, "mean_difference": 0.038, "mean_absolute_difference_as_percent_of_the_mean_size": 2.1, "mean_absolute_difference_in_changes_between_members_as_percent_of_their_mean_size": 20.1}, "rev-vdW-DF2 against r²SCAN+rVV10": {"on_each_member's_sign": {"agree": 5, "disagree": 0}, "on_each_pair's_order": {"agree": 8, "disagree": 0, "too_close_to_tell": 2}, "mean_difference": -0.186, "mean_absolute_difference_as_percent_of_the_mean_size": 4.9, "mean_absolute_difference_in_changes_between_members_as_percent_of_their_mean_size": 18.6}, "ωB97M-V against r²SCAN+rVV10": {"on_each_member's_sign": {"agree": 5, "disagree": 0}, "on_each_pair's_order": {"agree": 8, "disagree": 0, "too_close_to_tell": 2}, "mean_difference": 0.14, "mean_absolute_difference_as_percent_of_the_mean_size": 3.7, "mean_absolute_difference_in_changes_between_members_as_percent_of_their_mean_size": 19.0}, "RPBE against r²SCAN+rVV10": {"on_each_member's_sign": {"agree": 5, "disagree": 0}, "on_each_pair's_order": {"agree": 7, "disagree": 0, "too_close_to_tell": 3}, "mean_difference": -0.442, "mean_absolute_difference_as_percent_of_the_mean_size": 11.6, "mean_absolute_difference_in_changes_between_members_as_percent_of_their_mean_size": 62.5}}}, {"quantity": "the reaction energy, in eV", "methods_and_checks": ["Plane-wave PAW DFT on slabs in the DFT code, with no zero-point terms. A learned potential proposed the structures, r²SCAN+rVV10 converged them, and any other method is a single point on those. This sort of step missed our check against measurements. Against 6 measured barriers to the desorption of H₂ from Si, Ge and diamond, and of HCl and HBr from Ge, with zero-point terms added and the lowest of our mechanisms for each, r²SCAN+rVV10 was off by 0.33 eV on average (15% of their mean size), and too high in 4. On the same structures the error was 0.34 eV (15%) in HSE06-D3(BJ), 0.43 eV (19%) in rev-vdW-DF2, 0.49 eV (21%) in RPBE. Of 8 differences over 0.3 eV between those cases, r²SCAN+rVV10 had the right sign in 8, and was off by 0.63 eV (39%) on average. Most of the references rest on desorption peaks with an assumed prefactor, and are uncertain by about 15%. The largest misses, on diamond, are each for one mechanism. RPBE has no dispersion term, so can put a state that dispersion binds, as it does a large adsorbed molecule, far too high. The methods' agreement is therefore also counted without it."], "members": [{"member": "Br* + H* → HBr(g), at an atom of a step's edge and a top atom bonded to it (Si–Br and C–H)", "note": "Its own record lists a doubt.", "r²SCAN+rVV10": 3.93, "HSE06-D3(BJ)": 4.07, "rev-vdW-DF2": 3.71, "RPBE": 3.14, "ωB97M-V": 4.03}, {"member": "CH₃* + H* → CH₄(g), at an atom of a step's edge and a top atom bonded to it (Si–CH₃ and C–H)", "r²SCAN+rVV10": 2.57, "HSE06-D3(BJ)": 2.67, "rev-vdW-DF2": 2.41, "RPBE": 1.85, "ωB97M-V": 2.71}, {"member": "Cl* + H* → HCl(g), at an atom of a step's edge and a top atom bonded to it (Si–Cl and C–H)", "note": "Its own record lists a doubt.", "r²SCAN+rVV10": 3.96, "HSE06-D3(BJ)": 4.04, "rev-vdW-DF2": 3.74, "RPBE": 3.19, "ωB97M-V": 4.06}, {"member": "F* + H* → HF(g), at an atom of a step's edge and a top atom bonded to it (Si–F and C–H)", "note": "Its own record lists a doubt.", "r²SCAN+rVV10": 4.45, "HSE06-D3(BJ)": 4.34, "rev-vdW-DF2": 4.16, "RPBE": 3.74, "ωB97M-V": 4.49}, {"member": "H* + H* → H₂(g), at an atom of a step's edge and a top atom bonded to it (Si–H and C–H)", "r²SCAN+rVV10": 2.94, "HSE06-D3(BJ)": 3.04, "rev-vdW-DF2": 2.76, "RPBE": 2.53, "ωB97M-V": 3.06}], "agreement": {"margin": 0.03, "all methods but RPBE": {"on_each_member's_sign": {"agree": 5, "disagree": 0}, "on_each_pair's_order": {"agree": 9, "disagree": 0, "too_close_to_tell": 1}}, "all methods": {"on_each_member's_sign": {"agree": 5, "disagree": 0}, "on_each_pair's_order": {"agree": 9, "disagree": 0, "too_close_to_tell": 1}}, "HSE06-D3(BJ) against r²SCAN+rVV10": {"on_each_member's_sign": {"agree": 5, "disagree": 0}, "on_each_pair's_order": {"agree": 9, "disagree": 0, "too_close_to_tell": 1}, "mean_difference": 0.062, "mean_absolute_difference_as_percent_of_the_mean_size": 3.0, "mean_absolute_difference_in_changes_between_members_as_percent_of_their_mean_size": 10.9}, "rev-vdW-DF2 against r²SCAN+rVV10": {"on_each_member's_sign": {"agree": 5, "disagree": 0}, "on_each_pair's_order": {"agree": 9, "disagree": 0, "too_close_to_tell": 1}, "mean_difference": -0.214, "mean_absolute_difference_as_percent_of_the_mean_size": 6.0, "mean_absolute_difference_in_changes_between_members_as_percent_of_their_mean_size": 6.3}, "ωB97M-V against r²SCAN+rVV10": {"on_each_member's_sign": {"agree": 5, "disagree": 0}, "on_each_pair's_order": {"agree": 9, "disagree": 0, "too_close_to_tell": 1}, "mean_difference": 0.1, "mean_absolute_difference_as_percent_of_the_mean_size": 2.8, "mean_absolute_difference_in_changes_between_members_as_percent_of_their_mean_size": 4.6}, "RPBE against r²SCAN+rVV10": {"on_each_member's_sign": {"agree": 5, "disagree": 0}, "on_each_pair's_order": {"agree": 9, "disagree": 0, "too_close_to_tell": 1}, "mean_difference": -0.68, "mean_absolute_difference_as_percent_of_the_mean_size": 19.0, "mean_absolute_difference_in_changes_between_members_as_percent_of_their_mean_size": 17.2}}}]}